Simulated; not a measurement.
{"formula": "Rb2AuH", "space_group": "Cmcm", "property": "band gap under pressure", "method": {"name": "r²SCAN+rVV10, from cells of slightly less and more volume with the shape and atoms relaxed, at 0 K", "program": "dft", "known_error": "In our tests of r²SCAN on nine mostly stiff crystals without moments, the gap's dE/d ln V was on average 1.0 eV from the measured one and its dE/dP 7 meV per GPa, though a soft crystal's error per GPa can be many times that."}, "notes": ["The slopes leave out spin–orbit coupling, which can change them."], "caution": "The crystal's structure or ground state is in some doubt; see the notes after the results.", "values": {"gap_slope_with_pressure_meV_per_GPa": -83.8, "gap_slope_with_log_volume_eV": 1.26, "least_direct_gap_slope_with_log_volume_eV": 1.26, "hydrostatic_bulk_modulus_GPa": 15.0}, "structure": {"cell": {"a": 4.561, "b": 24.246, "c": 4.61}, "sites": [["Rb", "4c", 0, 0.074, 0.25], ["Rb", "4c", 0, 0.3108, 0.25], ["Au", "4c", 0, 0.4643, 0.25], ["H", "4c", 0, 0.1926, 0.25]], "relaxed_in": "r²SCAN+rVV10", "starting_structure": "a calculated one from the Alexandria database"}, "ground_state": {"method": "r²SCAN+rVV10", "program": "dft", "energy_above_hull_meV_per_atom": 30, "band_gap_eV": 0.53, "band_gap_with_spin_orbit_eV": 0.56, "magnetic_order": "none"}, "notes_on_the_results": {"notes": ["With 2% less and more volume (steps of 0.02 in ln V), and the shape and atoms relaxed, the pressure changes by +0.31 and −0.29 GPa, which is a bulk modulus of 15.0 GPa. Each 1% of volume changes a by 0.43%, b by 0.27% and c by 0.29%.", "The r²SCAN+rVV10 gap changes by −27 meV when squeezed and by +24 meV when stretched, so dE/d ln V is 1.26 eV and dE/dP is −83.8 meV per GPa.", "The gap stays direct, so the least direct gap has nearly the same slope.", "The remaining notes are on the crystal's structure and ground state.", "At its size, the gap in r²SCAN+rVV10 is typically 20 to 40% too narrow, by our tests, and can be under half the real one."]}, "run_times": {"this_property": ["r²SCAN+rVV10 relaxation in a fixed cell, 6 runs (8 atoms, 160 k-points): from 4 s to 28 s (both of those: 1 step) on 16 vCPUs, summing to 79 s.", "r²SCAN+rVV10 single point with band energies, 3 runs (8 atoms, 100 k-points, bands at 36 k-points): 12 to 22 s each on 4 vCPUs (Intel Xeon), summing to 48 s.", "Together these used 24 vCPU-minutes."]}}